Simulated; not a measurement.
{"formula": "La3ZrAs4", "space_group": "Cmmm", "property": "optical response and colour of a metal", "method": {"name": "r²SCAN+rVV10", "program": "dft", "known_error": "In our tests on 21 metals, its reflectance near 633 nm missed the measured one by 4 percentage points in the median, but by 19 to 28 in copper, TiN and AuAl₂, and in an earlier test by 38 in VN."}, "notes": ["The spectrum is that of independent particles, without local fields or spin–orbit coupling. The free electrons' damping isn't calculated, but taken as 0.1 eV. The transitions between bands are smeared by 0.1 eV, and their lifetimes, which would smooth peaks and dips, are left out.", "A reflectance is a flat surface's at normal incidence, and the colour is that of its mirror reflection in daylight. They and ε are means over polarisations. The film is free-standing and has that mean ε, and the sunlight is AM1.5G. The sphere is far smaller than the wavelength, and a value for a range is a mean over photon energy.", "r²SCAN+rVV10 misplaces the f levels of La, so the transitions from or to them are unreliable.", "The lowest plasmon is taken as the first energy at which ε₁ rises through zero with an ε₂ under 2, or under 5 if that zero is sharp. The strongest peak of energy loss can lie far higher."], "values": {"unscreened_plasma_energy_of_free_electrons_eV": 3.4, "least_unscreened_plasma_energy_over_polarisations_eV": 3.32, "polarisation_of_plasmon_and_onset": "none, as they are those of the mean ε", "lowest_plasmon_eV": 0.89, "interband_onset_eV": null, "width_of_clear_window_above_plasmon_eV": 0.12, "reflectance_percent": {"450 nm": 36, "550 nm": 38, "633 nm": 38, "650 nm": 37}, "permittivity_at_633_nm": {"ε1": 10, "ε2": 10}, "interband_ε2": {"0.5 eV": 3.4, "0.75 eV": 1.1, "1 eV": 0.92, "1.25 eV": 5.2, "1.5 eV": 7.3, "2 eV": 10, "3 eV": 10, "5 eV": 8.8}, "colour_CIELAB": {"L*": 68, "a*": -2, "b*": 2, "C*": 3}, "sunlight_absorbed_by_an_opaque_piece_percent": 62, "daylight_through_a_10_nm_film_percent": 36, "width_of_hyperbolic_range_eV": 0.0, "absorption_of_a_small_sphere_in_water_um2_per_um3": {"400 to 700 nm": 12, "700 to 1350 nm": 4.3}, "mean_interband_ε2_from_800_to_2500_nm": 3.3}, "structure": {"cell": {"a": 8.481, "b": 11.923, "c": 4.211}, "sites": [["La", "2a", 0, 0, 0], ["La", "4f", 0.25, 0.25, 0.5], ["Zr", "2b", 0.5, 0, 0], ["As", "4h", 0.2716, 0, 0.5], ["As", "4i", 0, 0.2626, 0]], "relaxed_in": "r²SCAN+rVV10", "starting_structure": "a calculated one from the Alexandria database"}, "ground_state": {"method": "r²SCAN+rVV10", "program": "dft", "energy_above_hull_meV_per_atom": 53, "magnetic_order": "none"}, "notes_on_the_results": {"notes": ["The free electrons' plasma energy is 3.40 eV (3.3 along a, 3.4 along b and 3.5 along c). With the transitions between bands, the lowest plasmon lies at 0.89 eV, where the mean ε₁ rises through zero and ε₂, with the free electrons' part, is 2.4. With such a loss a zero counts only if its width is under a fifth of its energy, and this one's width is 0.12 eV, which depends on the assumed damping. By axis, the lowest plasmons are: 0.88 eV along a, 0.90 eV along b and 0.90 eV along c.", "Up to 8 eV, the mean ε₂ of the transitions between bands has local peaks of 12 at 2.4 eV and 11 at 4.0 eV. It is already over 1 at 0.3 eV, the lowest energy that is looked at, so no onset is given. But it falls under 1 higher up. Counting only energies below 5 eV, it stays there longest from 0.79 eV, and that stretch ends at 1.01 eV. It stays under 1 from the plasmon up to 1.01 eV, which is a clear window of 0.12 eV.", "At 633 nm, depending on the polarisation, it reflects 37% along a, 37% along b and 39% along c, a contrast of 2 points.", "Between 0.5 and 5 eV, a small sphere of it in water absorbs with its most prominent peak at 0.83 eV, where its cross-section for each volume is 29 μm² per μm³ and ε is −3.2 + 2.6i for the polarisation that absorbs most. By 5 eV that cross-section has risen further, to 49. The sphere's plasmon needs ε₁ near −3.5 and a small ε₂.", "From 5.45 eV to 5.96 eV, ε₁ is negative for one polarisation and positive for another, and that is the widest of several such stretches. But to count as hyperbolic it has to be larger in size than ε₂ in both, and no such range is 0.05 eV wide. Within that stretch it comes nearest at 5.80 eV, where ε is −0.68 + 8.6i along a, 1.1 + 8.4i along b and −0.41 + 7.8i along c."]}, "run_times": {"this_property": ["r²SCAN+rVV10 single point with independent-particle optics (8 atoms, 250 k-points, 154 bands, k·p interpolation between the k-points): 1.9 min on 4 vCPUs (AMD EPYC)."]}}